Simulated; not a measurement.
{"formula": "Pd5Pt4Zn", "space_group": "Pmmm", "property": "electric field gradients and quadrupole couplings", "method": {"name": "r²SCAN", "program": "our DFT code", "known_error": "These runs use our DFT code's usual PAW data, as the ground state did."}, "notes": ["The gradients are for atoms at rest. Vzz is the tensor's principal value of largest size. A coupling is the size of eQVzz/h, for the isotope's tabulated quadrupole moment Q (Stone, IAEA, INDC(NDS)-0833, 2021). A site's number counts its element's sites in the structure's order.", "Spin–orbit coupling is left out, which can move the gradients at and beside Pt. In our tests it moved some heavy elements' by next to nothing, and Bi's in Bi₂Se₃ by over half.", "The gradients are those of the magnetic state, whose order, uneven filling of the orbitals or slight distortion can give a site a gradient or an asymmetry that the structure's symmetry forbids. Where it makes a site's atoms differ, the largest is given. An NQR line leaves out the hyperfine field of that order, which would split it."], "caution": "Some of these results are doubtful; see the notes after them.", "values": {"sites": {"Pd1": {"Vzz_1e21_V_per_m2": 2.8, "asymmetry": 0.69, "isotope": "105Pd", "quadrupole_coupling_size_MHz": 44.6, "highest_NQR_line_MHz": 12.4}, "Pd2": {"Vzz_1e21_V_per_m2": 2.18, "asymmetry": 0.48, "isotope": "105Pd", "quadrupole_coupling_size_MHz": 34.9, "highest_NQR_line_MHz": 10.0}, "Pd3": {"Vzz_1e21_V_per_m2": -1.46, "asymmetry": 0.41, "isotope": "105Pd", "quadrupole_coupling_size_MHz": 23.3, "highest_NQR_line_MHz": 6.78}, "Pt1": {"Vzz_1e21_V_per_m2": 2.66, "asymmetry": 0.73, "Vzz_axis": "along a (towards a neighbouring Pt)"}, "Pt2": {"Vzz_1e21_V_per_m2": 1.68, "asymmetry": 0.81, "Vzz_axis": "along a (towards a neighbouring Pt)"}, "Zn": {"Vzz_1e21_V_per_m2": 3.49, "asymmetry": 0.07, "isotope": "67Zn", "quadrupole_coupling_size_MHz": 10.3, "highest_NQR_line_MHz": 3.09}}}, "structure": {"cell": {"a": 2.768, "b": 3.877, "c": 13.877}, "sites": [["Pd", "1a", 0, 0, 0], ["Pd", "2q", 0, 0, 0.2023], ["Pd", "2q", 0, 0, 0.4038], ["Pt", "2t", 0.5, 0.5, 0.1003], ["Pt", "2t", 0.5, 0.5, 0.3029], ["Zn", "1h", 0.5, 0.5, 0.5]], "relaxed_in": "r²SCAN", "starting_structure": "a calculated one from the Alexandria database"}, "ground_state": {"method": "r²SCAN", "program": "our DFT code", "energy_above_hull_meV_per_atom": 35, "magnetic_order": "ferromagnetic", "kind_of_order_is_decided_in_this_method": false}, "notes_on_the_results": {"notes": ["At Pt2, a coarser mesh of k-points changes the gradient by 5%.", "By Löwdin's projections in our DFT code, Pt1's d orbitals hold 8.95 electrons, and dxy + dx²−y² − (dxz + dyz)/2 − dz² is +0.06, with z along the axis of Vzz; Pt2's d orbitals hold 9.04 electrons, and dxy + dx²−y² − (dxz + dyz)/2 − dz² is +0.09, with z along the axis of Vzz. These counts move charge from anions to cations, so they compare only between sites with like neighbours, and to about 0.03 electron. A positive imbalance makes Vzz more positive, but uneven p orbitals, which aren't counted, often outweigh it.", "The gradient at Pd1, Pd2, Pd3, Pt1 and Pt2 is what is left of large parts that cancel. In our repeats of gradients over 0.3 × 10²¹ V/m² that passed our other checks, our DFT code's and VASP's sizes differed by over a quarter at 3 of 36 sites of Pd.", "At Pd1, Pd2, Pd3 and Zn, a coarser mesh of k-points may change the gradient by up to a quarter, or by 0.04 × 10²¹ V/m² where it is small.", "We haven't compared a gradient at Pt1 and Pt2 with measurement, so the known error doesn't cover it.", "Where the asymmetry is near 1, Vzz's sign and axis say little.", "The remaining notes are on the crystal's structure and ground state.", "The magnetic order is undecided, since the lowest states are too close to rank with confidence. DFT often gives a metal weak moments that the real one lacks, so this one's may not be real."]}, "run_times": {"this_property": ["Our DFT code, r²SCAN single point with electric field gradients (10 atoms, 2,520 k-points, spin-polarised): 87 s on 16 vCPUs (Intel Xeon).", "Our DFT code, r²SCAN single point with electric field gradients on a coarser k-mesh as a check (10 atoms, 1,224 k-points, spin-polarised): 2.7 min on 16 vCPUs (Intel Xeon).", "Our DFT code, r²SCAN single point (10 atoms, 594 k-points, spin-polarised): 53 s on 16 vCPUs (AMD EPYC).", "Together these used 80 vCPU-minutes."]}}